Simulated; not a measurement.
{"formula": "Gd2RhAl3", "space_group": "P6_3/mmc", "property": "plasma frequency and Fermi velocity", "method": {"name": "r²SCAN", "program": "The DFT code and BoltzTraP2 26.3.1", "known_error": "In our tests on 28 metals, its plasma frequencies missed the measured ones by 13% in the median and were mostly too high, most of all in the magnets Fe and FeSn, at 1.7 and 2.6 times the measured."}, "notes": ["BoltzTraP2 interpolated the bands from 1400 irreducible k-points. The sums over the Fermi surface are at 300 K, without spin–orbit coupling, averaged over magnetic domains. The plasma frequency is Drude's, unscreened. All electrons are taken to have one mean free path λ, which isn't calculated. Correlations that make electrons heavier are left out.", "These are the figures of the magnetic order that is given, and can change much with that order.", "The remaining notes are on the crystal's structure and ground state.", "r²SCAN can choose the wrong magnetic order in a metal."], "caution": "The crystal's structure or ground state is in some doubt; see the notes after the results.", "values": {"plasma_frequency_eV": 2.25, "rms_fermi_velocity_1e5_m_per_s": 3.26, "resistivity_times_mean_free_path_1e-16_ohm_m2": 35.1, "lowest_plasma_frequency_eV": 1.78, "highest_plasma_frequency_eV": 2.97, "resistivity_times_mean_free_path_along_best_axis_1e-16_ohm_m2": 22.1, "resistivity_times_mean_free_path_along_worst_axis_1e-16_ohm_m2": 49.6}, "structure": {"cell": {"a": 5.575, "c": 8.677}, "sites": [["Gd", "4f", "1/3", "2/3", 0.0555], ["Rh", "2a", 0, 0, 0], ["Al", "6h", 0.8381, 0.6762, 0.25]], "relaxed_in": "r²SCAN", "starting_structure": "a calculated one from the Alexandria database"}, "ground_state": {"method": "r²SCAN", "program": "dft", "energy_above_hull_meV_per_atom": 0, "magnetic_order": "antiferromagnetic", "kind_of_order_is_decided_in_this_method": false}, "notes_on_the_results": {"notes": ["The plasma frequency is 1.78 eV in the ab plane and 2.97 along c, with a root mean square of 2.25. On their own k-mesh, these sums have 0.35 states per eV and atom at the Fermi level.", "The resistivity times λ is 49.6 × 10⁻¹⁶ Ω m² in the ab plane and 22.1 along c, with a harmonic mean of 35.1.", "The remaining notes are on the crystal's structure and ground state.", "The magnetic order is undecided, since the lowest states are too close to rank with confidence."]}, "run_times": {"this_property": ["r²SCAN single point with band energies, 18 runs (24 atoms, 300 k-points, spin-polarised): from 64 s (bands at 160 k-points) to 7.5 min (bands at 270 k-points) on 16 vCPUs, summing to 57 min.", "BoltzTraP2, band interpolation and Boltzmann transport, 5 runs (24 atoms): from 3 s (20 bands, 40 irreducible k-points) to 13 s (24 bands, 1,400 irreducible k-points) on 4 vCPUs (AMD EPYC), summing to 26 s.", "Together these used 15 vCPU-hours."]}}